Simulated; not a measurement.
{"formula": "BaAgVS4", "space_group": "P2_1/m", "property": "band gap", "method": {"name": "HSE06, without phonons or spin–orbit coupling, but for the values that name the coupling", "program": "dft", "known_error": "In our tests on nine compounds of Cu with an early transition metal, HSE06 was usually too wide, by 0.3 eV on average, and in two such oxides of Ag it was within 0.25."}, "notes": ["HSE06's band edges were sought on its k-mesh, at points where the ground state's bands lie at or near their edges, and where its own levels pointed to a narrower gap. So a place that symmetry doesn't fix is usually taken from those bands, and is only rough.", "Coordinates of k are in the reciprocal axes of the conventional cell."], "values": {"band_gap_eV": 1.83, "gap_type": "indirect", "valence_top_at": "near k = (0.5, 0.08, 0)", "conduction_bottom_at": "Γ", "least_direct_gap_eV": 2.19, "least_direct_gap_at": "near k = (0.47, 0.06, 0.04)", "band_gap_with_spin_orbit_eV": 1.82}, "structure": {"cell": {"a": 5.778, "b": 6.878, "c": 8.759, "beta": 108.04}, "sites": [["Ag", "2e", 0.2259, 0.25, 0.3926], ["Ba", "2e", 0.2239, 0.25, 0.9088], ["V", "2e", 0.6829, 0.25, 0.3019], ["S", "2e", 0.8362, 0.25, 0.1017], ["S", "2e", 0.9286, 0.25, 0.5396], ["S", "4f", 0.4545, -0.0018, 0.2687]], "relaxed_in": "r²SCAN+rVV10", "starting_structure": "a calculated one from the Alexandria database"}, "ground_state": {"method": "r²SCAN+rVV10", "program": "dft", "energy_above_hull_meV_per_atom": 45, "band_gap_eV": 1.12, "magnetic_order": "none"}, "notes_on_the_results": {"notes": ["The gap with spin–orbit coupling is HSE06's, less the 0.01 eV that the coupling takes from the gap in r²SCAN on this structure."]}, "run_times": {"this_property": ["HSE06 single point with band energies (14 atoms, 54 k-points, bands at 9 k-points): 31 s on 16 vCPUs (AMD EPYC).", "r²SCAN single point (14 atoms, 30 k-points): 10 s on 4 vCPUs (AMD EPYC).", "r²SCAN single point (14 atoms, 144 k-points): 12 s on 16 vCPUs (AMD EPYC).", "r²SCAN single point with band energies (14 atoms, 30 k-points, bands at 74 k-points): 12 s on 16 vCPUs (AMD EPYC).", "r²SCAN single point with band energies, 3 runs (14 atoms, 30 k-points): from 10 s (bands at 8 k-points) to 12 s (bands at 11 k-points) on 4 vCPUs (AMD EPYC), summing to 33 s.", "r²SCAN+SOC single point with band energies (14 atoms, 30 k-points, with a search for the band edges over many further k-points): 18 s on 16 vCPUs (AMD EPYC).", "Together these used 22 vCPU-minutes.", "Of these, the runs added for a study of the band edges with spin–orbit coupling (methods run: r²SCAN, r²SCAN+SOC) used 14 vCPU-minutes.", "A calculation may also rest on runs that weren't added for it."]}}